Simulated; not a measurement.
{"formula": "Zr3Al", "space_group": "Pm-3m", "property": "surface energy and work function", "of": {"face": "(1 1 1)", "termination": "Zr3Al, with Zr3Al at 2.53 Å beneath it as cut"}, "method": {"name": "r²SCAN on a slab", "program": "dft", "known_error": "In our r²SCAN tests, work functions were 0.2 eV too low on average and up to 0.7 (37 faces of 16 crystals), and five elements' mean surface energies within 21% of measurement; compounds' are untested."}, "notes": ["The surface stress is rough: in our test on one face of a metal, it went from 0.8 to 1.9 N/m with the mesh and the thickness.", "The cut breaks 18.1 Zr–Al (3.09 Å) and 18.1 Zr–Zr (3.09 Å) bonds per nm², for the two new faces together.", "The slab is bare and stoichiometric. A learned potential (PET-OMat) chose its cut and starting positions, from which r²SCAN relaxed it. A reconstruction may have been missed, and no other thickness was tried."], "caution": "The crystal's structure or ground state is in some doubt; see the notes after the results.", "values": {"surface_energy_J_per_m2": 1.81, "work_function_eV": 4.11, "tensile_surface_stress_averaged_over_directions_N_per_m": 1.1, "outer_atoms_move_out_from_slab_middle_A": {"Zr": -0.07, "Al": -0.03}}, "structure": {"cell": {"a": 4.377}, "sites": [["Zr", "3c", 0, 0.5, 0.5], ["Al", "1a", 0, 0, 0]], "relaxed_in": "r²SCAN", "starting_structure": "a calculated one from the Materials Project", "slab": {"atoms": 24, "thickness_A": 15.2, "surface_cell": {"a": 6.19, "b": 6.19, "gamma": 60.0}}}, "ground_state": {"method": "r²SCAN", "program": "dft", "energy_above_hull_meV_per_atom": 0, "magnetic_order": "none"}, "notes_on_the_results": {"notes": ["The remaining notes are on the crystal's structure and ground state.", "Learned potentials relaxed some other structures of this formula and put them higher, and DFT didn't calculate them, so one may still be lower."]}, "run_times": {"this_property": ["The learned potential PET-OMat, first guess at the structure, which DFT may not use (4 atoms): 10 s on 4 vCPUs (AMD EPYC).", "The learned potential PET-OMat, screening and relaxations of candidate slabs, 3 runs (at most 112 atoms): from 19 s (1 face) to 47 s (9 faces) on 16 vCPUs, summing to 95 s.", "r²SCAN relaxation in a fixed cell (16 atoms, 81 k-points, cell with vacuum, 4 steps): 38 s on 4 vCPUs (Intel Xeon 6975P-C).", "r²SCAN relaxation in a fixed cell, 3 runs (cell with vacuum, 5 steps): from 21 s (24 atoms, 36 k-points) to 91 s (40 atoms, 30 k-points) on 16 vCPUs, summing to 2.2 min.", "r²SCAN single point, 5 runs: from 7 s (4 atoms, 2,535 k-points) to 94 s (16 atoms, 169 k-points, cell with vacuum) on 4 vCPUs, summing to 3.3 min.", "r²SCAN single point, 3 runs (cell with vacuum): from 10 s (24 atoms, 81 k-points) to 33 s (40 atoms, 63 k-points) on 16 vCPUs (AMD EPYC), summing to 62 s.", "Together these used 94 vCPU-minutes.", "These runs were for 4 cuts of its faces together."]}}